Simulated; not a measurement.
{"formula": "LiTl2Pu3O12", "space_group": "R-3m", "property": "band gap", "method": {"name": "HSE06, without phonons or spin–orbit coupling", "program": "dft", "known_error": "We have no test on such magnets, and in our tests on four magnetic dioxides of actinides HSE06 missed the measured gap by 0.3 eV on average."}, "notes": ["Spin–orbit coupling, which is left out, may narrow this gap.", "In our tests on 202 insulators with thallium, it took 0.15 eV off the gap in the median, and up to 1.0.", "HSE06 with spin–orbit coupling isn't set up here for magnets.", "The remaining notes are on the crystal's structure and ground state.", "A partly filled 5f shell has several states in r²SCAN, and a calculation can end in one that is up to 0.1 eV per atom above the lowest, with another gap and another ranking of the magnetic orders.", "r²SCAN puts the filled 5f levels of plutonium too high and the empty ones too low, so the real gap may be much wider than r²SCAN's, as it was by 1.5 to 2 eV in our tests of three dioxides.", "The ground state's two gaps alone don't show whether spin–orbit coupling has inverted the bands.", "r²SCAN can choose the wrong magnetic order, or give one to a crystal that really has none."], "caution": "The crystal's structure or ground state is in some doubt; see the notes after the results.", "structure": {"cell": {"a": 7.798, "c": 16.965}, "sites": [["Li", "3a", 0, 0, 0], ["Tl", "6c", 0, 0, 0.3868], ["Pu", "9d", 0.5, 0, 0.5], ["O", "18h", 0.127, 0.873, 0.9338], ["O", "18h", 0.132, 0.868, 0.1946]], "relaxed_in": "r²SCAN", "starting_structure": "a calculated one from the Alexandria database"}, "values": {"band_gap_eV": 2.32, "gap_type": "direct", "valence_top_at": "Γ", "conduction_bottom_at": "Γ", "least_direct_gap_eV": 2.32, "band_gap_with_spin_orbit_eV": null}, "ground_state": {"method": "r²SCAN", "program": "dft", "energy_above_hull_meV_per_atom": 111, "band_gap_eV": 1.08, "band_gap_with_spin_orbit_eV": 0.79, "magnetic_order": "ferrimagnetic", "kind_of_order_is_decided_in_this_method": false}, "notes_on_the_results": {"notes": ["Both edges belong to the majority spin.", "The remaining notes are on the crystal's structure and ground state.", "The ground state's moments on plutonium are the spins alone, without the orbital moments that spin–orbit coupling brings. The real moments on plutonium, and their order, may be quite different, or they may vanish.", "The magnetic order is undecided, since the lowest states are too close to rank with confidence."]}, "run_times": {"this_property": ["HSE06 single point with band energies, 2 runs (18 atoms, 3×3×3 k-mesh, bands at 5 k-points, spin-polarised): 4.3 to 6.1 min each on 16 vCPUs.", "PBEsol+U single point, 2 runs (18 atoms, 2×2×2 k-mesh, spin-polarised): 18 to 27 s each on 4 vCPUs (Intel Xeon).", "PBEsol+U search for the lowest filling of the orbitals (18 atoms, 2×2×2 k-mesh, spin-polarised, light settings): 21 s on 4 vCPUs (Intel Xeon).", "Together these used 2.8 vCPU-hours."]}}